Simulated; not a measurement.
{"formula": "NbPd9Sn2", "space_group": "P4/mmm", "property": "orbital make-up of the electronic states", "method": {"name": "r²SCAN, with Löwdin's projections of the states", "program": "our DFT code", "known_error": "In our tests on 61 crystals, our DFT code and VASP agreed within 0.05 eV on a centre and 1 point on a share nine times in ten, but another choice of orbitals often changes a share by 10 to 60% of itself, and typically moves a centre by 0.1 eV, or by 0.3 for an early metal's d and 0.7 for a metal's p."}, "notes": ["Our DFT code projects the states on free atoms' orbitals, made orthogonal by Löwdin's method, and our own script averages over energy, so counts and shares are approximate.", "A shell's centre is the mean energy of the middle 80% of its filled states, over all its element's atoms, and its marks are the means around their 10% and 90% points. Its count includes its share of the bonds, so a formally empty shell has one too.", "Energies are from the Fermi level, and states are counted down to −12 eV, or −17 for Nb 4d, Sn 5s and Sn 5p. A shell may have gaps between its marks, so its centre is a mean and needn't be a level. Weight in a distant band can pull a mark far out, and the centre too.", "Densities of states are of both spins, and are converged to about 5%, except beside narrow peaks and in dips. Those at the Fermi level are averaged over about 0.1 eV, so beside a steep edge they take in its tail.", "The rest of the states lies in shells that aren't named, such as most elements' outer s, or in no orbital, as between the atoms. Most metals' empty p shells aren't projected on, so their neighbours' counts and shares take in part of that weight.", "These states are calculated without spin–orbit coupling, which would split Sn 5p."], "structure": {"cell": {"a": 3.975, "c": 11.977}, "sites": [["Nb", "1a", 0, 0, 0], ["Pd", "1c", 0.5, 0.5, 0], ["Pd", "2e", 0, 0.5, 0.5], ["Pd", "2h", 0.5, 0.5, 0.3291], ["Pd", "4i", 0, 0.5, 0.1586], ["Sn", "2g", 0, 0, 0.335]], "relaxed_in": "r²SCAN", "starting_structure": "a calculated one from the Alexandria database"}, "values": {"filled_shells": {"Nb 4d": {"electrons_per_atom": 3.9, "centre_eV": -3.67, "lower_mark_eV": -5.8, "upper_mark_eV": -1.0}, "Pd 4d": {"electrons_per_atom": 9.3, "centre_eV": -3.43, "lower_mark_eV": -5.4, "upper_mark_eV": -1.6}, "Sn 5s": {"electrons_per_atom": 1.4, "centre_eV": -8.07, "lower_mark_eV": -9.9, "upper_mark_eV": -1.7}, "Sn 5p": {"electrons_per_atom": 2.5, "centre_eV": -4.51, "lower_mark_eV": -6.3, "upper_mark_eV": -1.2}}, "states_at_the_fermi_level_per_eV_per_atom": 0.32, "mean_states_per_eV_per_atom_in_ranges_from_the_fermi_level": {"−1.5 to 0 eV": 0.53, "−0.3 to 0 eV": 0.2, "0 to 0.3 eV": 0.6, "0 to 1.5 eV": 0.66}, "shares_at_the_fermi_level_percent": {"Pd 4d": 46, "Sn 5p": 24, "Nb 4d": 23, "the rest": 7}, "states_at_the_fermi_level_per_eV_per_atom_of_its_element": {"Nb 4d": 0.89, "Pd 4d": 0.2, "Sn 5s": 0.009, "Sn 5p": 0.46}}, "ground_state": {"method": "r²SCAN", "program": "our DFT code", "energy_above_hull_meV_per_atom": 7, "magnetic_order": "none"}, "notes_on_the_results": {"notes": ["Within 1.5 eV of the Fermi level the density of states, per eV and atom and averaged over about 0.1 eV, is highest (1.09) at −1.15 eV. Within 1.5 eV of the Fermi level it is lowest (0.18) at −0.25 eV."]}, "run_times": {"this_property": ["Our DFT code, r²SCAN single point with density of states (12 atoms, 243 k-points, 1,734-point k-mesh for the density of states): 22 s on 16 vCPUs (AMD EPYC)."]}}